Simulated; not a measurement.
{"formula": "SnICl", "space_group": "Pnma", "property": "lattice thermal conductivity", "of": {"temperature_K": 600}, "method": {"name": "the phonons' Boltzmann equation with three-phonon, four-phonon and isotope scattering, and wave-like tunnelling between branches, on forces from r²SCAN+rVV10", "program": "The DFT code, phono3py 4.13 and FourPhonon 1.3, with our own scripts for the force constants", "known_error": "In our tests near 300 K, some in PBEsol, crystals that were too anharmonic for this method or had imaginary modes came out at 0.3 to 4 times the measured value."}, "notes": ["The crystal is taken as perfectly ordered, and any mixing of its elements on one kind of site, as in a solid solution, would usually lower the conductivity, and greatly if their masses differ widely.", "Wavevectors q are in the reciprocal axes of the conventional cell.", "The values leave out spin–orbit coupling.", "The remaining notes are on the crystal's structure and ground state.", "The gap of a halide in r²SCAN+rVV10 is typically 25 to 35% too narrow, by our tests.", "With spin–orbit coupling a gap in r²SCAN+rVV10 is usually too narrow, so it needn't be nearer the real one than the gap without."], "caution": "Some of these results are doubtful; see the notes after them.", "structure": {"cell": {"a": 8.525, "b": 4.384, "c": 10.139}, "sites": [["Sn", "4c", 0.1422, 0.25, 0.1489], ["I", "4c", 0.4901, 0.25, 0.83], ["Cl", "4c", 0.357, 0.25, 0.4466]], "relaxed_in": "r²SCAN+rVV10", "starting_structure": "a calculated one from the Materials Project"}, "values": {"conductivity_W_per_m_K": null}, "ground_state": {"method": "r²SCAN+rVV10", "program": "dft", "energy_above_hull_meV_per_atom": 0, "magnetic_order": "none"}, "notes_on_the_results": {"notes": ["The conductivity isn't settled, since in displacements as large as thermal motion's at 600 K the cubic forces are 32.0% of the harmonic ones, and we trust force constants of the lattice at rest only up to 30%. The fitted force constants give no imaginary phonon.", "Its phonons' widths are on average 24.6% of their frequencies, counting none as over 100%, where we trust this perturbation theory only up to 8%. Without four-phonon scattering, whose calculated rates are unsure once they are so high, the mean width would be 14.0%. Much of the heat would pass by tunnelling between modes, which this method overestimates in a crystal of weakly bound layers, chains or molecules. The solution itself came to 0.33 W/(m K), as a mean over directions. That and the figures below may be far off, and count as no values. In our tests, crystals that were too anharmonic mostly came out at 0.4 to 0.9 times their measured conductivities, but CuI at 4 times. The force constants were fitted to the forces in 118 randomly displaced supercells, with Born charges found by perturbation theory with r²SCAN.", "By direction, the solution came to 0.23 W/(m K) along a, 0.51 along b and 0.25 along c. The lowest isn't settled, since much of it is tunnelling between modes, which this method overestimates across weakly bound layers or chains. The middle principal value, 0.25, may be too high, since 64% of it is tunnelling between modes, which this method overestimates across weakly bound chains or molecules.", "The heat capacity is 1.30 MJ/(m³ K). In displacements as large as classical thermal motion's, the cubic forces are 32% of the harmonic ones. The strongest bonds set that figure, which says little of a loosely held atom. Over all the modes, most of which carry little heat, the phonons' widths are on average 24.6% of their frequencies, and would be 14.0% without four-phonon scattering. Four-phonon collisions make 36% of the scattering of those that carry the heat.", "Half of the heat is carried by phonons below 23 cm⁻¹, and nine tenths below 77, in a spectrum that reaches 245 and whose widest gap runs from 171 to 208. Half is carried by free paths of over 3.1 nm, in modes that hold 1.0% of the heat capacity. Half is carried by phonons that are faster than 1.3 km/s, and half by those that live longer than 2.3 ps. These medians follow whichever modes still carry the heat, so more scattering can raise them.", "By frequency, in steps of 20 cm⁻¹ from zero, the shares of the heat are 44, 30, 13, 4, 2, 2 and 2%, with 4% above 140. By branch, counted from the lowest at each wavevector, the first 6 carry 29, 17, 19, 4, 2 and 3%, and the other 30 together 26%.", "These are the 8 modes with the largest shares of the heat on this mesh of 735 wavevectors, each with its number of equivalent wavevectors, its frequency, speed and lifetime, and their joint share: branch 3 at q = (0, 1/15, 0), ×2, 14 cm⁻¹, 2.7 km/s, 12 ps, 3.3%; branch 3 at q = (0, 0, 1/7), ×2, 10 cm⁻¹, 2.1 km/s, 20 ps, 3.0%; branch 1 at q = (0, 1/15, 1/7), ×4, 9 cm⁻¹, 1.4 km/s, 22 ps, 2.4%; branch 1 at q = (1/7, 1/15, 1/7), ×8, 11 cm⁻¹, 1.2 km/s, 13 ps, 2.3%; branch 1 at q = (0, 0, 1/7), ×2, 6 cm⁻¹, 1.3 km/s, 42 ps, 2.1%; branch 3 at q = (1/7, 0, 0), ×2, 13 cm⁻¹, 2.2 km/s, 9.9 ps, 1.9%; branch 1 at q = (1/7, 0, 1/7), ×4, 10 cm⁻¹, 1.4 km/s, 13 ps, 1.6%; branch 1 at q = (1/7, 0, 0), ×2, 7 cm⁻¹, 1.2 km/s, 28 ps, 1.6%. The modes nearest Γ also stand for the longer waves that the mesh misses, so their shares, and those of the lowest frequencies, depend on the mesh. The four-phonon rates are sampled at random, so the lifetime and share of a mode that is scattered mostly that way can be far off.", "It would be 33% higher without four-phonon scattering, the same with one isotope of each element, and the same by relaxation times, which treat every collision as resisting the flow. Tunnelling between modes gives 54% of it, or 0.18 W/(m K), which is left out of the shares of the heat above. Our own correction for the longest sound waves, which phono3py's mesh samples poorly, gives 6% of the conductivity. In grains of 100 nm, whose walls scatter every phonon, it is 0.31 W/(m K), or 94% as much. That includes 0.18 W/(m K) of tunnelling, which was calculated again with the walls' scattering added to the modes' widths. Of the heat in those grains, tunnelling aside, half is carried below 26 cm⁻¹ and nine tenths below 83, and the lowest three branches carry 62%. Tunnelling isn't calculated again for the mean values without four-phonon scattering and with one isotope of each element, but is held at 0.18 W/(m K).", "By the fitted force constants, the lowest optical mode at Γ is 23 cm⁻¹, moving the atoms mostly along b, with 89% of its kinetic energy on Sn and 10% on I; and the lowest mode of the waves that double the cell, at q = (0, 0, 1/2), is 19 cm⁻¹, moving the atoms mostly along a, with 49% of its kinetic energy on I and 42% on Sn. Under 40 cm⁻¹ the fit can be off by tens of cm⁻¹, and can hide a weak instability. A mode can be low because its atoms are heavy, so these shares needn't show which atom is held most loosely.", "At 600 K its phonons are strongly damped. Heat then also shifts their frequencies, which is left out, and can change the value by a third or more.", "A separate calculation of its harmonic spectrum, by frozen waves, found no imaginary mode at its own wavevectors."]}, "run_times": {"this_property": ["Drawing of randomly displaced supercells: 1 s on 4 vCPUs (Intel Xeon).", "r²SCAN+rVV10 single point, 2 runs (36 atoms, 4 k-points): 19 to 21 s each on 4 vCPUs (AMD EPYC).", "r²SCAN+rVV10 single point, 120 runs: from 9 s (36 atoms, 2×2×2 k-mesh) to 53 s (60 atoms, 2×2×2 k-mesh) on 16 vCPUs, summing to 35 min.", "r²SCAN DFPT permittivity and Born charges with their ground state (12 atoms, 40 k-points, further k-points of its own for the field's response): 27 s on 16 vCPUs (AMD EPYC).", "phono3py and FourPhonon, phonon Boltzmann transport with three-phonon scattering and randomly sampled four-phonon processes, after a fit of force constants to given forces (12 atoms, 735 three-phonon q-points): 3.7 min on 16 vCPUs (AMD EPYC).", "Together these used 10 vCPU-hours."]}}